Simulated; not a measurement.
{"formula": "La2Ni2In", "space_group": "P4/mbm", "property": "surface energy and work function", "of": {"face": "(1 1 0)", "terminations": ["La, with 2 In at 0.78 Å beneath it as cut", "Ni, with La2Ni2 at 1.25 Å beneath it as cut"]}, "method": {"name": "r²SCAN on a slab", "program": "dft", "known_error": "In our r²SCAN tests, work functions were 0.2 eV too low on average and up to 0.7 (37 faces of 16 crystals), and five elements' mean surface energies within 21% of measurement; compounds' are untested."}, "notes": ["The slab has no spin, so any moment that Ni would take up at the face is left out.", "The surface stress is rough: in our test on one face of a metal, it went from 0.8 to 1.9 N/m with the mesh and the thickness.", "The cut breaks 14.3 La–Ni (2.95 to 3.00 Å), 11.9 La–La (3.83 to 3.96 Å), 9.6 La–In (3.41 Å) and 9.6 Ni–In (3.05 Å) bonds per nm², for the two new faces together.", "The slab's two sides differ, so its energy and stress are their means, and any pair of numbers is in the order of the terminations.", "The slab is bare and stoichiometric. A learned potential (PET-OMat) chose its cut and starting positions, from which r²SCAN relaxed it, with its middle held. A reconstruction may have been missed, and no other thickness was tried.", "The remaining notes are on the crystal's structure and ground state.", "A real form can lie above another if it is made at high pressure or temperature. DFT can also misrank two forms, as r²SCAN puts rutile above anatase, and hcp Co above bcc."], "structure": {"cell": {"a": 7.615, "c": 3.889}, "sites": [["La", "4g", 0.178, 0.678, 0], ["Ni", "4h", 0.3835, 0.8835, 0.5], ["In", "2b", 0, 0, 0.5]], "relaxed_in": "r²SCAN", "starting_structure": "a calculated one from the Materials Project", "slab": {"atoms": 30, "thickness_A": 16.2, "surface_cell": {"a": 3.89, "b": 10.77, "gamma": 90.0}}}, "values": {"mean_surface_energy_J_per_m2": 1.02, "work_function_eV": [3.01, 3.62], "mean_tensile_surface_stress_averaged_over_directions_N_per_m": 0.9, "outer_atoms_move_out_from_slab_middle_A": [{"La": -0.05}, {"Ni": -0.4}]}, "ground_state": {"method": "r²SCAN", "program": "dft", "energy_above_hull_meV_per_atom": 16, "magnetic_order": "none"}, "notes_on_the_results": {"notes": ["Another cut of this face gives 1.08 J/m², as the mean of its two sides.", "The remaining notes are on the crystal's structure and ground state.", "The crystal lies 16 meV per atom above another structure of this formula, one built by analogy with a form of Sm₂Ni₂In, in space group Cmmm."]}, "run_times": {"this_property": ["The learned potential PET-OMat, first guess at the structure, which DFT may not use (10 atoms): 9 s on 4 vCPUs (Intel Xeon).", "The learned potential PET-OMat, screening and relaxations of candidate slabs, 3 runs (at most 112 atoms): from 30 s (1 face) to 4.2 min (11 faces) on 16 vCPUs (AMD EPYC), summing to 5.5 min.", "r²SCAN relaxation in a fixed cell (40 atoms, 20 k-points, cell with vacuum, 5 steps): 6 s on one H100 GPU.", "r²SCAN relaxation in a fixed cell, 3 runs (cell with vacuum): from 62 s (20 atoms, 50 k-points, 6 steps) to 5.8 min (60 atoms, 20 k-points, 6 steps) on 16 vCPUs (Intel Xeon), summing to 9.3 min.", "r²SCAN relaxation in a fixed cell (30 atoms, 40 k-points, cell with vacuum, 5 steps): 2.6 min on 4 vCPUs (AMD EPYC).", "r²SCAN single point, 4 runs: from 3.0 min (10 atoms, 960 k-points) to 5.0 min (30 atoms, 84 k-points, cell with vacuum) on 4 vCPUs (Intel Xeon), summing to 16 min.", "r²SCAN single point, 6 runs: from 16 s (10 atoms, 1,008 k-points) to 6.7 min (60 atoms, 42 k-points, cell with vacuum) on 16 vCPUs, summing to 12 min.", "Together these used 8.4 vCPU-hours and 6 s of an H100.", "These runs were for 5 cuts of its faces together."]}}